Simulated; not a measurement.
{"formula": "U6O11", "space_group": "Cm", "property": "relaxed structure and formation energy", "method": {"name": "r²SCAN+U (U = 1 eV on uranium)", "program": "dft", "known_error": "On oxides and halides of Ce and uranium in our tests, it missed measured formation enthalpies by 0.04 eV per atom on average. Its competing phases and elements may have used any of our builds. Put on one zero, their energies agreed within 0.13 meV per atom in nine of ten, but about one magnetic run in fifty ended in another state."}, "notes": ["A learned potential took the relaxation's first steps, and DFT finished it. No distortion of lower symmetry was looked for, except any that an order of spins or orbitals brings, so the crystal may be unstable against one.", "The values with spin–orbit coupling rest on a further run, with no atom moved and the spins started along c. All the others leave it out.", "The hull is built from a list of measured and predicted phases of these elements, in the same method. Most of those were relaxed by a learned potential and then loosely by DFT, which in a few left the potential's cell as it was.", "The energies of the metals with a U, and of O₂, F₂ and Cl₂, each have a shift that is fitted to measured formation enthalpies.", "A label such as U1 counts that element's sites, in the structure's order.", "Our list of phases has no other structure of this formula, so none was compared.", "The moments on uranium are the spins alone, without the orbital moment, which opposes the spin and is usually as large or larger. The real moments on uranium, and their order, may be quite different, or they may vanish.", "Uranium has no stable isotope, so this crystal is radioactive.", "The formation energy isn't corrected for spin–orbit coupling.", "In our tests on UO₂, CeO₂ and CeF₃, the gap in r²SCAN+U was about 1 to 3 eV too narrow (against the measured gaps in Chen and Kaltsoyannis, J. Phys. Chem. C 126, 11426, 2022; Lukens et al., Chemical Science, 2023; and Itoh et al., Journal of Luminescence, 2009).", "r²SCAN+U can choose the wrong magnetic order, or give one to a crystal that really has none."], "caution": "Some of these results are doubtful; see the notes after them.", "structure": {"cell": {"a": 6.842, "b": 11.691, "c": 6.712, "beta": 110}, "sites": [["U", "2a", 0, 0, 0], ["U", "2a", 0.4808, 0, 0.4784], ["U", "4b", 0.0026, 0.1772, 0.4826], ["U", "4b", 0.4995, 0.1637, 0.9808], ["O", "2a", 0.0942, 0, 0.3599], ["O", "2a", 0.3665, 0, 0.1026], ["O", "2a", 0.6402, 0, 0.8523], ["O", "4b", 0.1006, 0.1625, 0.8339], ["O", "4b", 0.1471, 0.3524, 0.3856], ["O", "4b", 0.3641, 0.1614, 0.5942], ["O", "4b", 0.3798, 0.3173, 0.1207]], "relaxed_in": "r²SCAN+U (U = 1 eV on uranium)", "before_relaxation": {"source": "a calculated one from the Materials Project", "left_out_as_compressed": true, "compared_with": "the relaxed cell, which is over 3% larger"}}, "values": {"formation_energy_eV_per_atom": -3.555, "energy_above_hull_meV_per_atom": 32, "band_gap_eV": 0.3, "gap_is_direct": false, "least_direct_gap_eV": 0.36, "density_g_per_cm3": 10.56, "volume_Å3_per_atom": 14.84, "magnetic_order": "ferromagnetic", "kind_of_order_is_decided_in_this_method": true, "net_moment_μB_per_formula_unit": 14.0, "band_gap_with_spin_orbit_eV": 0.26, "dimensions_of_bonding": 3, "is_polar": true, "nearest_neighbours_Å": {"U–O": 2.23}, "neighbours": {"U1": "7 O at 2.28 to 2.52 Å", "U2 and U3": "7 O at 2.23 to 2.49 Å", "U4": "8 O at 2.30 to 2.57 Å [UO₈ cube]", "O1, O2, O3 and O7": "4 U at 2.28 to 2.52 Å", "O4 and O5": "4 U at 2.23 to 2.57 Å", "O6": "4 U at 2.29 to 2.44 Å"}, "shortest_distances_of_other_pairs_Å": {"U–U": 3.73}, "lowest_mixture_of_other_formulas": [{"formula": "UO2", "space_group": "Cmce", "share_of_atoms": 0.971, "formation_energy_eV_per_atom": -3.696, "structure_is_from": "our own calculations"}, {"formula": "U", "share_of_atoms": 0.029}], "energy_above_that_mixture_meV_per_atom": 32}, "notes_on_the_results": {"notes": ["Through their 7 O, U1 to U3 each share edges with 9 U, and corners with 3 U. Through its 8 O, U4 shares edges with 12 U.", "The formation energy is relative to uranium's fitted energy and O₂'s fitted energy.", "The lowest calculated mixture of competing phases rests on the fitted energy of U, with which that metal's compounds can be off by 1 eV for each of its atoms. Alloys and other metal-rich compounds of U are left out in r²SCAN+U, and one of them might lower the mixture.", "Occupations of the f shells' natural orbitals, out of 1 for each spin, with U = 1 eV on uranium: U1, majority 0.97, 0.95, 0.60, 0.08, 0.05, 0.04, 0.03 and minority 0.08, 0.04, 0.03 × 3, 0.02 × 2; U2, majority 0.98 × 2, 0.18, 0.14, 0.07, 0.05, 0.04 and minority 0.12, 0.07, 0.06, 0.04, 0.03 × 2, 0.02; U3, majority 0.98 × 2, 0.19, 0.12, 0.08, 0.06, 0.05 and minority 0.11, 0.06 × 2, 0.04 × 2, 0.03, 0.02; U4, majority 0.97 × 2, 0.55, 0.11, 0.04 × 2, 0.03 and minority 0.09, 0.04, 0.03 × 3, 0.02 × 2. These 5f orbitals are found without spin–orbit coupling, which would mix them, so the real states are combinations of them.", "The electrons with a U may settle in several states, and this is the lowest that a search found in this cell.", "The band gap is indirect, from the zone-boundary point k = (0, 1, 0) to the zone-boundary point k = (0.5, 0.5, 0). Both edges of the gap belong to the majority spin. The least direct gap within one spin lies at a point near k = (0.5, 0.5, −0.17). Here k is in the reciprocal axes of the conventional cell.", "Spin–orbit coupling changes the gap by at most a third, and on average narrows the direct gaps by under a third of the least one, so the bands are taken not to be inverted by it."]}, "run_times": {"relaxation_and_ground_state": ["The learned potential PET-OMat, first guess at the structure, which DFT may not use (17 atoms): 18 s on 4 vCPUs (Intel Xeon).", "r²SCAN+U single point, 4 runs (17 atoms): from 1.8 min (3×3×3 k-mesh, spin-polarised, light settings) to 26 min (36 k-points, spin-polarised) on 4 vCPUs (Intel Xeon), summing to 45 min.", "r²SCAN+U single point, 39 runs (spin-polarised): from 3.3 min (17 atoms, 60 k-points, light settings) to 34 min (17 atoms, 192 k-points) on 16 vCPUs, summing to 9.8 h.", "r²SCAN+U single point, 3 runs (spin-polarised): from 35 min (68 atoms, 16 k-points, light settings) to 59 min (34 atoms, 96 k-points) on 32 vCPUs (Intel Xeon), summing to 2.2 h.", "r²SCAN+U search for the lowest filling of the orbitals, 2 runs (17 atoms, spin-polarised, light settings): 9.3 min (12 k-points) and 42 min (18 k-points) on 4 vCPUs (Intel Xeon).", "r²SCAN+U relaxation, with its SCF unconverged, 8 runs (spin-polarised): from 4.3 min (34 atoms, 40 k-points) to 28 min (34 atoms, 96 k-points) on 16 vCPUs (Intel Xeon), summing to 97 min.", "r²SCAN+U relaxation, 6 runs (spin-polarised): from 29 min (17 atoms, 100 k-points, 10 steps) to 3.2 h (34 atoms, 40 k-points, 16 steps) on 32 vCPUs (Intel Xeon), summing to 9.4 h.", "r²SCAN+U relaxation (17 atoms, 80 k-points, spin-polarised, 6 steps): 23 min on 16 vCPUs (Intel Xeon).", "r²SCAN+U single point, with its SCF unconverged, 3 runs (spin-polarised): from 20 min to 28 min (both of those: 34 atoms, 96 k-points) on 16 vCPUs (Intel Xeon), summing to 68 min.", "r²SCAN+U relaxation, unfinished (34 atoms, 96 k-points, spin-polarised): 5.0 h on 32 vCPUs (Intel Xeon).", "r²SCAN+U single point with band energies, 3 runs (17 atoms, spin-polarised): from 71 s (60 k-points, bands at 21 k-points) to 4.7 min (192 k-points, bands at 151 k-points) on 16 vCPUs (Intel Xeon), summing to 9.5 min.", "r²SCAN+U+SOC single point with band energies, 2 runs (17 atoms, 60 k-points): 19 min (bands at 21 k-points) and 96 min (with a search for the band edges over many further k-points) on 16 vCPUs (Intel Xeon).", "Together these used 779 vCPU-hours."]}}